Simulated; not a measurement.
{"molecule": "TiF2Cl", "what": "The cross section and rate for the ionisation of chlorodifluorotitanium by electrons, with its polarisability, in the gas", "formula": "ClF2Ti", "about": "Each species is calculated as one molecule in vacuum, in its lowest form found. Molecules are chosen to fill series, and some have never been made.", "series": ["The ions of MF2Cl, in the gas", "The ions of TiClX2, in the gas", "The ions of TiF2X, in the gas", "The ions of TiFₙCl, in the gas", "The ions of TiF₃₋ₙClₙ, in the gas", "The ions of TiF2Clₙ, in the gas"], "method": {"structure": "The lowest form found of the neutral, a doublet, from starts that the learned potential OrbMol-v2 proposed. It was relaxed in ωB97X-D3(BJ), in PySCF.", "cross_section": "The binary-encounter-Bethe (BEB) model of Kim and Rudd (Phys. Rev. A 50, 3954), a formula with no fitted constant, on the binding and kinetic energies of Hartree–Fock orbitals from PySCF 2.15.1. Those are in def2-TZVP. The level with the largest share (74%) of the orbital that ωB97X-D3(BJ)'s ion lacks is moved to ωB97M-V's vertical ionisation energy, as is any that lies above that, and the others keep Hartree–Fock's energies, which are often too deep. The rates depend strongly on those levels, so they're rougher than the peak. It's the total over all the ions that a collision gives, but leaves out excitation followed by autoionisation. Orbitals of like energies are listed together. Atoms beyond Ne have that basis uncontracted, and SBKJC core potentials, after Huo and Kim (Chem. Phys. Lett. 319, 576). Ionisation from those cores is left out.", "on_G₀W₀'s_levels": "The same sum, on ωB97X-D3(BJ)'s orbitals in that basis, with their binding energies from PySCF's G₀W₀ (density-fitted, by analytic continuation), and with no level moved. Each estimates a band of the photoelectron spectrum, without spin–orbit coupling, though beyond about 20 eV a real band often breaks up into satellites. Levels that DFT puts deeper than 40 eV only keep DFT's energies, and are marked so. A level's make-up is Löwdin's, in the free atoms' orbitals. Each spin has levels of its own, which only roughly stand for the ion's multiplets.", "dipole_and_polarisability": "ωB97M-V without its VV10 term, in PySCF, with all electrons in x2c-TZVPPall and diffuse functions. The polarisability is the electronic part alone, from the dipole in small static fields."}, "checks_against_measurements": ["On 1 measured peak cross section of a transition metal's compound, BEB on Hartree–Fock's levels is off by 0.30 Å² (2.0%), but that is too few to judge. BEB on G₀W₀'s levels is off by 9.7%.", "The rates, and the cross sections away from the peak, aren't checked.", "On 23 measured first photoelectron bands of transition metals' compounds (mostly closed shells), G₀W₀ is off by a mean of 0.25 eV (2.6%) and at most 0.7 eV, which passes the limit of 5% that was set beforehand. Their deeper levels aren't checked.", "On 16 measured polarisabilities (of hydrides, halides, three metallocenes and OsO4), ωB97M-V is off by a mean of 0.31 Å³ (3.6%), which passes the limit of 6% that was set beforehand, as do its trends. It had no case like this one, so this counts as unchecked."], "doubts": ["Some of these results are doubtful; see the notes after them."], "vertical_ionisation_energy_eV": {"ωB97M-V": 9.73, "PBE0-D3(BJ)": 9.59, "r²SCAN-D4": 9.21, "B2GP-PLYP-D3(BJ)": 9.46, "CCSD(T)": 9.54}, "Hartree–Fock_orbitals_[binding_eV,kinetic_eV,electrons]": [[13.0, 23.2, 4], [13.0, 68.4, 1, "moved to the ionisation energy"], [14.2, 28.0, 1], [14.8, 62.5, 1], [17.4, 81.8, 4], [17.8, 79.7, 4], [18.4, 84.9, 3], [18.9, 85.6, 1], [29.3, 15.9, 2], [41.9, 107.5, 4], [50.8, 66.5, 1], [52.5, 65.2, 2], [54.2, 65.8, 3], [82.2, 37.2, 1], [84.1, 37.3, 1], [715.1, 1013.4, 4]], "BEB_cross_section_Å²": {"10 eV": 0.011, "12 eV": 0.0977, "15 eV": 0.568, "20 eV": 1.95, "30 eV": 4.38, "50 eV": 6.66, "70 eV": 7.46, "100 eV": 7.67, "200 eV": 6.64, "500 eV": 4.21, "1000 eV": 2.64}, "its_peak": {"eV": 94, "Å²": 7.67}, "BEB_rate_coefficient_for_Maxwellian_electrons_m³_per_s": {"kT = 2 eV": {"value": 8.8e-17, "with_the_methods'_highest_and_lowest_ionisation_energies": [8.8e-17, 1.1e-16]}, "kT = 3 eV": {"value": 8.8e-16, "with_the_methods'_highest_and_lowest_ionisation_energies": [8.8e-16, 9.6e-16]}, "kT = 5 eV": {"value": 7e-15, "with_the_methods'_highest_and_lowest_ionisation_energies": [7e-15, 7.3e-15]}, "kT = 10 eV": {"value": 4.3e-14, "with_the_methods'_highest_and_lowest_ionisation_energies": [4.3e-14, 4.4e-14]}}, "on_G₀W₀'s_levels": {"G₀W₀_levels_[binding_eV,kinetic_eV,electrons,make-up]": [[9.8, 91.1, 1, "73% Ti 3d"], [12.4, 24.8, 4, "92% Cl 3p"], [13.3, 31.3, 1, "85% Cl 3p"], [13.4, 36.6, 1, "79% Cl 3p"], [15.3, 83.7, 4, "97% F 2p"], [15.7, 80.8, 4, "88% F 2p"], [16.2, 86.2, 3, "85% F 2p"], [16.4, 85.7, 1, "85% F 2p"], [24.7, 16.1, 2, "91% Cl 3s"], [36.2, 109.3, 4, "90% F 2s"], [45.3, 65.1, 2, "98% Ti 3p", "DFT's"], [46.5, 64.8, 4, "96% Ti 3p", "DFT's"], [71.3, 36.8, 2, "98% Ti 3s", "DFT's"], [673.8, 1012.9, 4, "100% F 1s", "DFT's"]], "BEB_cross_section_Å²": {"10 eV": 0.00764, "12 eV": 0.0764, "15 eV": 0.742, "20 eV": 2.61, "30 eV": 5.38, "50 eV": 7.87, "70 eV": 8.72, "100 eV": 8.88, "200 eV": 7.6, "500 eV": 4.77, "1000 eV": 2.98}, "its_peak": {"eV": 90, "Å²": 8.91}, "BEB_rate_coefficient_for_Maxwellian_electrons_m³_per_s": {"kT = 2 eV": 1.1e-16, "kT = 3 eV": 1.1e-15, "kT = 5 eV": 8.9e-15, "kT = 10 eV": 5.3e-14}, "agreement": "Its first level, at 9.76 eV, is within 1% of ωB97M-V's vertical ionisation energy. Its peak is 16% above that on Hartree–Fock's levels, and its rate at kT = 3 eV is 29% above theirs."}, "in_ωB97M-V": {"dipole_moment_D": 0.37, "mean_polarisability_Å³": 6.83}, "atoms_in_ωB97X-D3(BJ)_Å": "Ti 0.000 0.000 0.000; F 0.344 1.057 -1.377; F 1.227 -0.324 1.233; Cl -1.994 -0.936 0.186", "notes_on_the_results": {"doubts": ["CCSD(T) is unsure, since its triples move it by 0.72 eV for the vertical ionisation energy."]}, "run_times": ["ωB97X-D3(BJ) relaxations of a neutral species, with its vibrations, and its single points in four functionals and with spin–orbit coupling, and its ions at that structure, its Hartree–Fock orbitals and its dipole in small fields, in PySCF (4 atoms): 415 s on 4 vCPUs (AMD EPYC).", "ωB97X-D3(BJ) single points of a neutral and its cation, with the neutral's Hartree–Fock orbitals and G0W0 levels, in PySCF (4 atoms): 84 s on 4 vCPUs (Intel Xeon)."]}